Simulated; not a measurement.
{"material": "amorphous Si₀.₉Hf₀.₁O₁.₂₂N₀.₅₂ on GaN", "family": "amorphous insulators on GaN and silicon carbide", "design": {"channel": "GaN", "host": "Si", "guest": "Hf", "share": 0.1, "nitrogen": 0.3}, "what": "one cell of amorphous Si₀.₉Hf₀.₁O₁.₂₂N₀.₅₂", "formula": "Hf4N22O51Si38", "method": "Quenched from the melt with the learned potential PET-MAD, which also gave the vibrations, and relaxed with its cell in r²SCAN (our DFT code). The gap with vibrations is from one snapshot, so its difference from the gap at rest is noisy. A gap is at Γ. It passes over one filled level for every 20 anions, and up to as many empty ones that are spread over fewer than ten atoms. The optical permittivity is from r²SCAN in VASP.", "check_against_measurements": {"summary": "Barriers for holes were compared with 18 photoemission values from three groups, mostly of simple oxides on GaN. A change of insulator within one group's values was 0.63 eV off, against 1.03 eV for predicting no change, but among the metal oxides alone it was hardly better than predicting no change. Barriers for electrons failed the same check (1.6 eV off, no better than no change), and oxynitrides, the interface's own dipole and the other properties are unchecked.", "properties": {"barrier for holes": {"bar": "missed, with an error in a change of 0.63 eV, where 0.5 was allowed and predicting no change gives 1.03", "least_change_taken_as_resolved": "0.65 eV"}}, "failed": {"barrier for electrons": "an error in a change of 1.63 eV, against a bar of 0.50 and 1.60 for predicting no change"}}, "known_limit": "Against 12 measured cases on GaN and SiC, ten of this method's conduction edges were within about 0.8 eV, as often high as low. MgO's was about 3 eV too low, and that of an oxide of Al and Ti 1.5 eV too high. So a change in the barrier for electrons between insulators was no better than predicting none.", "caveats": ["By our own rule, a cell is partly crystallised if its cations' strongest Bragg peak is over half a perfect crystal's. Glassy ones have 0.15 to 0.4 of it, and some lie between.", "The hybrid's gaps of these glasses can miss those of real films by about 2 eV either way. Silica's is 9.9 eV against a measured 8.9 (Afanas'ev and Stesmans, 2000), and MgO's barriers on GaN are 2.3 eV for holes and 0.1 for electrons, against a measured 1.2 and 2.8 (Supardan and colleagues, 2019)."], "quench_ps": 13.8, "partly_crystallised": false, "density_g_cm3": 2.832, "optical_permittivity_zz": 2.576, "gap_ev": {"r2scan": 4.064, "hse06": 5.026, "dielectric_dependent_pbe0": 7.043, "dielectric_dependent_pbe0_with_vibrations": 6.797}, "cations": {"Hf": {"anions_around": 5.0, "median_bond_angstrom": 1.987}, "Si": {"anions_around": 3.947, "median_bond_angstrom": 1.648}}, "largest_force_left_ev_angstrom": 0.018, "structure_from_learned_potential": {"lattice_angstrom": [[11.966, 0.0, 0.0], [0.0, 11.966, 0.0], [0.0, 0.0, 11.966]], "sites_fractional": [["O", 0.532, 0.4909, 0.0862], ["O", 0.9701, 0.5892, 0.9666], ["O", 0.8233, 0.3696, 0.9558], ["N", 0.0272, 0.6138, 0.1807], ["Si", 0.3206, 0.4262, 0.3276], ["O", 0.322, 0.9572, 0.5499], ["O", 0.507, 0.3394, 0.6662], ["Si", 0.1615, 0.3405, 0.2276], ["Si", 0.7916, 0.2884, 0.8568], ["Si", 0.5481, 0.6848, 0.6061], ["N", 0.1144, 0.1208, 0.7613], ["Si", 0.6338, 0.0905, 0.8596], ["Si", 0.1296, 0.6062, 0.277], ["O", 0.1812, 0.6407, 0.9778], ["Si", 0.9033, 0.412, 0.5372], ["O", 0.8256, 0.7041, 0.1647], ["Si", 0.0477, 0.5992, 0.5356], ["Si", 0.8629, 0.3531, 0.0864], ["Si", 0.1431, 0.3031, 0.9661], ["Si", 0.0285, 0.8189, 0.3739], ["O", 0.0639, 0.6698, 0.3983], ["N", 0.9236, 0.046, 0.7747], ["O", 0.8772, 0.0322, 0.0447], ["O", 0.6929, 0.0247, 0.7598], ["Si", 0.0396, 0.0245, 0.6875], ["Si", 0.1523, 0.813, 0.7532], ["O", 0.739, 0.1676, 0.926], ["N", 0.9351, 0.6756, 0.5974], ["O", 0.775, 0.6647, 0.4356], ["N", 0.5016, 0.9352, 0.1645], ["O", 0.137, 0.4331, 0.925], ["Hf", 0.3001, 0.0545, 0.4212], ["O", 0.6306, 0.7963, 0.309], ["Si", 0.654, 0.6762, 0.3744], ["Si", 0.5688, 0.8087, 0.189], ["O", 0.4913, 0.7002, 0.1636], ["Si", 0.2852, 0.6297, 0.6763], ["Si", 0.2317, 0.5302, 0.9168], ["N", 0.1938, 0.2848, 0.0972], ["O", 0.8346, 0.8816, 0.6564], ["O", 0.3408, 0.4882, 0.9846], ["N", 0.3357, 0.7573, 0.4511], ["O", 0.9486, 0.8578, 0.4728], ["N", 0.4183, 0.52, 0.2869], ["Si", 0.7873, 0.6288, 0.5739], ["O", 0.224, 0.7065, 0.2609], ["O", 0.5443, 0.1815, 0.8198], ["O", 0.5797, 0.002, 0.9448], ["N", 0.5545, 0.6456, 0.4639], ["N", 0.0618, 0.8851, 0.6674], ["O", 0.0603, 0.0672, 0.2218], ["Si", 0.2482, 0.1613, 0.7907], ["Si", 0.4517, 0.4151, 0.0061], ["O", 0.1563, 0.1236, 0.4074], ["O", 0.0714, 0.7171, 0.8102], ["Si", 0.9709, 0.525, 0.0854], ["N", 0.4173, 0.6072, 0.6284], ["O", 0.0589, 0.28, 0.2902], ["N", 0.0092, 0.7962, 0.0313], ["O", 0.6935, 0.3315, 0.7787], ["Hf", 0.3856, 0.2955, 0.5645], ["Si", 0.3245, 0.2426, 0.1435], ["O", 0.6774, 0.0704, 0.1207], ["Hf", 0.0147, 0.9643, 0.1021], ["O", 0.3129, 0.9266, 0.0452], ["O", 0.3044, 0.208, 0.6786], ["N", 0.0199, 0.4673, 0.5045], ["O", 0.0306, 0.2281, 0.9385], ["N", 0.8258, 0.2381, 0.1438], ["N", 0.6488, 0.5822, 0.2585], ["O", 0.5122, 0.3879, 0.889], ["O", 0.8985, 0.2592, 0.7805], ["O", 0.4249, 0.2969, 0.07], ["Si", 0.2374, 0.9756, 0.9418], ["Si", 0.9024, 0.147, 0.5178], ["Si", 0.3681, 0.9742, 0.1581], ["Si", 0.607, 0.9668, 0.0728], ["N", 0.6793, 0.6676, 0.651], ["O", 0.4888, 0.8132, 0.6148], ["Si", 0.9444, 0.8196, 0.6049], ["Si", 0.7892, 0.1293, 0.0738], ["O", 0.6602, 0.8413, 0.0888], ["Si", 0.2613, 0.8065, 0.3461], ["O", 0.3081, 0.0584, 0.8596], ["Si", 0.8096, 0.0097, 0.6942], ["O", 0.1737, 0.6047, 0.5905], ["N", 0.8355, 0.4877, 0.1315], ["O", 0.3154, 0.925, 0.281], ["Si", 0.5587, 0.3144, 0.7858], ["Si", 0.9607, 0.7408, 0.1533], ["O", 0.1518, 0.8729, 0.3945], ["Si", 0.3569, 0.8273, 0.5784], ["O", 0.7992, 0.4872, 0.5716], ["N", 0.2708, 0.773, 0.6848], ["O", 0.1938, 0.8769, 0.8638], ["O", 0.4046, 0.1695, 0.4602], ["O", 0.2617, 0.5572, 0.7884], ["O", 0.9273, 0.134, 0.3862], ["O", 0.3487, 0.1085, 0.1652], ["Si", 0.5134, 0.5671, 0.1985], ["O", 0.8826, 0.281, 0.5394], ["O", 0.0118, 0.0883, 0.5713], ["O", 0.1296, 0.0273, 0.0019], ["Si", 0.7641, 0.5883, 0.185], ["Si", 0.0584, 0.6948, 0.9445], ["Hf", 0.3994, 0.5923, 0.4569], ["N", 0.9865, 0.8422, 0.2445], ["N", 0.3334, 0.4247, 0.4687], ["O", 0.2422, 0.2588, 0.8835], ["Si", 0.0489, 0.1488, 0.3258], ["O", 0.0011, 0.3916, 0.0869], ["N", 0.2981, 0.298, 0.2714], ["N", 0.1847, 0.4762, 0.2779], ["O", 0.7982, 0.0855, 0.5792], ["Si", 0.9918, 0.1658, 0.8235]]}, "structure_after_r2scan": {"lattice_angstrom": [[11.965, 0.02, 0.013], [0.02, 11.964, 0.292], [0.013, 0.292, 11.908]], "sites_fractional": [["O", 0.5331, 0.4888, 0.0872], ["O", 0.9698, 0.5925, 0.9672], ["O", 0.8304, 0.3707, 0.9536], ["N", 0.0195, 0.6099, 0.1846], ["Si", 0.3165, 0.4235, 0.3285], ["O", 0.3306, 0.9579, 0.5188], ["O", 0.5093, 0.3511, 0.6636], ["Si", 0.158, 0.3387, 0.2265], ["Si", 0.7938, 0.2944, 0.856], ["Si", 0.5485, 0.6818, 0.6017], ["N", 0.115, 0.1236, 0.7639], ["Si", 0.6355, 0.097, 0.8607], ["Si", 0.1233, 0.6017, 0.2796], ["O", 0.1802, 0.6392, 0.9849], ["Si", 0.9033, 0.4118, 0.5451], ["O", 0.8207, 0.6988, 0.1574], ["Si", 0.0465, 0.5991, 0.5442], ["Si", 0.8656, 0.3506, 0.0863], ["Si", 0.1432, 0.3033, 0.9652], ["Si", 0.0197, 0.8132, 0.3739], ["O", 0.0559, 0.664, 0.401], ["N", 0.9254, 0.048, 0.7775], ["O", 0.876, 0.0332, 0.0402], ["O", 0.6955, 0.026, 0.7679], ["Si", 0.041, 0.0301, 0.6889], ["Si", 0.1589, 0.8186, 0.7497], ["O", 0.7392, 0.173, 0.9261], ["N", 0.9348, 0.6769, 0.6032], ["O", 0.7782, 0.6553, 0.4356], ["N", 0.5029, 0.9337, 0.1709], ["O", 0.1364, 0.4355, 0.9258], ["Hf", 0.3114, 0.07, 0.3955], ["O", 0.6349, 0.787, 0.3074], ["Si", 0.6567, 0.665, 0.3746], ["Si", 0.5708, 0.8047, 0.1887], ["O", 0.4953, 0.6973, 0.1605], ["Si", 0.2866, 0.6343, 0.6769], ["Si", 0.2313, 0.5325, 0.9224], ["N", 0.1943, 0.2821, 0.098], ["O", 0.8378, 0.8829, 0.6646], ["O", 0.3396, 0.4857, 0.991], ["N", 0.3347, 0.7516, 0.4458], ["O", 0.9444, 0.8586, 0.4732], ["N", 0.416, 0.5169, 0.2873], ["Si", 0.7886, 0.6281, 0.5781], ["O", 0.2163, 0.7024, 0.2622], ["O", 0.5486, 0.1895, 0.8148], ["O", 0.5756, 0.013, 0.9506], ["N", 0.5556, 0.6337, 0.4639], ["N", 0.0634, 0.8915, 0.666], ["O", 0.0499, 0.0651, 0.2182], ["Si", 0.2472, 0.1671, 0.7909], ["Si", 0.453, 0.4147, 0.0086], ["O", 0.1574, 0.1132, 0.398], ["O", 0.078, 0.7224, 0.8114], ["Si", 0.9684, 0.5248, 0.0874], ["N", 0.417, 0.6063, 0.6289], ["O", 0.0553, 0.2758, 0.2892], ["N", 0.0089, 0.7971, 0.0303], ["O", 0.6951, 0.345, 0.7806], ["Hf", 0.3925, 0.2947, 0.5636], ["Si", 0.3241, 0.2419, 0.1488], ["O", 0.6794, 0.0697, 0.1256], ["Hf", 0.0125, 0.9631, 0.1003], ["O", 0.321, 0.9307, 0.0427], ["O", 0.3044, 0.2128, 0.6772], ["N", 0.0223, 0.4667, 0.5189], ["O", 0.031, 0.2289, 0.9381], ["N", 0.8284, 0.2338, 0.1456], ["N", 0.6488, 0.5728, 0.2606], ["O", 0.5107, 0.3908, 0.8895], ["O", 0.8982, 0.2621, 0.7783], ["O", 0.4274, 0.2933, 0.0747], ["Si", 0.2413, 0.9757, 0.9387], ["Si", 0.9001, 0.1503, 0.516], ["Si", 0.369, 0.9702, 0.1592], ["Si", 0.6074, 0.9705, 0.0773], ["N", 0.6792, 0.6699, 0.6493], ["O", 0.4912, 0.8112, 0.5993], ["Si", 0.9452, 0.8224, 0.6084], ["Si", 0.7906, 0.1291, 0.0757], ["O", 0.6604, 0.8446, 0.0878], ["Si", 0.2536, 0.8023, 0.3443], ["O", 0.3119, 0.0647, 0.8598], ["Si", 0.8114, 0.01, 0.7005], ["O", 0.1732, 0.6082, 0.5956], ["N", 0.8324, 0.4831, 0.1284], ["O", 0.3069, 0.9171, 0.274], ["Si", 0.5606, 0.3247, 0.7847], ["Si", 0.9549, 0.7384, 0.1521], ["O", 0.1433, 0.8632, 0.3922], ["Si", 0.3596, 0.829, 0.5636], ["O", 0.8016, 0.4865, 0.5844], ["N", 0.2738, 0.7786, 0.6764], ["O", 0.2047, 0.8799, 0.8583], ["O", 0.4119, 0.1758, 0.4578], ["O", 0.264, 0.5665, 0.7951], ["O", 0.924, 0.1289, 0.386], ["O", 0.348, 0.1048, 0.1835], ["Si", 0.5136, 0.5626, 0.1987], ["O", 0.8764, 0.2841, 0.5285], ["O", 0.0133, 0.1017, 0.5733], ["O", 0.1324, 0.0216, 0.0004], ["Si", 0.7608, 0.5818, 0.1809], ["Si", 0.0594, 0.6977, 0.9462], ["Hf", 0.3977, 0.5873, 0.4582], ["N", 0.9767, 0.8369, 0.243], ["N", 0.3279, 0.4218, 0.4704], ["O", 0.2412, 0.2631, 0.8809], ["Si", 0.0449, 0.1425, 0.323], ["O", 0.0027, 0.3918, 0.0918], ["N", 0.295, 0.2948, 0.2752], ["N", 0.1811, 0.472, 0.277], ["O", 0.7985, 0.0865, 0.5822], ["Si", 0.9919, 0.1669, 0.8243]]}, "run_times": ["r²SCAN and HSE06 on the channel's crystal in our DFT code (4 atoms): 11 s on 16 vCPUs (Intel Xeon).", "melt, quench and vibrations of the glass with PET-MAD, 6 runs (115 atoms): 2,999 to 3,177 s each on 4 vCPUs (AMD EPYC).", "r²SCAN relaxation of the glass in our DFT code, 6 runs (115 atoms): 207 to 799 s each on 16 vCPUs (Intel Xeon).", "levels of the glass in our DFT code, once with HSE06 and twice with dielectric-dependent PBE0, 6 runs (115 atoms): 169 to 432 s each on 16 vCPUs (AMD EPYC, Intel Xeon).", "melt and quench of the insulator on the channel with PET-MAD, 10 runs (302 atoms): 1,277 to 2,141 s each on 16 vCPUs (AMD EPYC).", "r²SCAN relaxation of the stack in our DFT code, 10 runs (392 atoms): 553 to 1,207 s each on 16 vCPUs (Intel Xeon)."]}